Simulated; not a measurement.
{"formula": "C10H14N3NaO5S", "space_group": "P-1", "property": "orbital make-up of the electronic states", "method": {"name": "r²SCAN+rVV10, with Löwdin's projections of the states", "program": "our DFT code", "known_error": "In our tests on 61 crystals, our DFT code and VASP agreed within 0.05 eV on a centre and 1 point on a share nine times in ten, but another choice of orbitals often changes a share by 10 to 60% of itself, and typically moves a centre by 0.1 eV, or by 0.3 for an early metal's d and 0.7 for a metal's p."}, "notes": ["Our DFT code projects the states on free atoms' orbitals, made orthogonal by Löwdin's method, and our own script averages over energy, so counts and shares are approximate.", "A shell's centre is the mean energy of the middle 80% of its filled states, over all its element's atoms, and its marks are the means around their 10% and 90% points. Its count includes its share of the bonds, so a formally empty shell has one too.", "Energies are from the valence-band top, and states are counted down to −12 eV. A shell may have gaps between its marks, so its centre is a mean and needn't be a level. Weight in a distant band can pull a mark far out, and the centre too.", "The shares of the highest filled and the lowest empty state are means over any states that are degenerate with them. Those within 0.3 eV can differ, since a flatter band nearby can outweigh that state.", "The rest of the states lies in shells that aren't named, such as most elements' outer s, or in no orbital, as between the atoms. Most metals' empty p shells aren't projected on, so their neighbours' counts and shares take in part of that weight.", "The remaining notes are on the crystal's structure and ground state.", "The gap in r²SCAN+rVV10 is typically 20 to 30% too narrow, by our tests."], "caution": "Some of these results are doubtful; see the notes after them.", "values": {"filled_shells": {"C 2p": {"electrons_per_atom": 2.6, "centre_eV": -5.57, "lower_mark_eV": -9.9, "upper_mark_eV": -1.6}, "O 2p": {"electrons_per_atom": 4.8, "centre_eV": -4.12, "lower_mark_eV": -8.1, "upper_mark_eV": -1.4}, "N 2p": {"electrons_per_atom": 3.6, "centre_eV": -5.64, "lower_mark_eV": -10.4, "upper_mark_eV": -1.0}, "H 1s": {"electrons_per_atom": 0.6, "centre_eV": -6.85, "lower_mark_eV": -10.2, "upper_mark_eV": -3.3}, "S 3p": {"electrons_per_atom": 4.4, "centre_eV": -1.33, "lower_mark_eV": -4.6, "upper_mark_eV": -0.2}}, "shares_within_0.3_eV_of_the_valence_band_top_percent": {"C 2p": 38, "N 2p": 27, "S 3p": 23, "O 2p": 9, "H 1s": 1, "the rest": 1}, "shares_within_0.3_eV_of_the_conduction_band_bottom_percent": {"C 2p": 64, "N 2p": 23, "S 3p": 4, "O 2p": 3, "H 1s": 1, "the rest": 4}, "shares_of_the_highest_filled_state_percent": {"C 2p": 46, "N 2p": 23, "S 3p": 18, "O 2p": 11, "H 1s": 1, "the rest": 1}, "shares_of_the_lowest_empty_state_percent": {"C 2p": 62, "N 2p": 25, "S 3p": 5, "O 2p": 2, "H 1s": 1, "the rest": 5}}, "structure": {"cell": {"a": 6.65, "b": 7.453, "c": 13.96, "alpha": 97.75, "beta": 93.67, "gamma": 112.21}, "sites": [["Na", "1a", 0, 0, 0], ["Na", "1c", 0, 0.5, 0], ["C", "2i", 0.0904, 0.2943, 0.4868], ["C", "2i", 0.1115, 0.156, 0.6394], ["C", "2i", 0.1714, 0.343, 0.4011], ["C", "2i", 0.192, 0.2127, 0.5496], ["C", "2i", 0.2637, 0.823, 0.2013], ["C", "2i", 0.294, 0.5536, 0.8187], ["C", "2i", 0.3599, 0.3149, 0.3763], ["C", "2i", 0.375, 0.1797, 0.5221], ["C", "2i", 0.3722, 0.6485, 0.731], ["C", "2i", 0.46, 0.2306, 0.437], ["O", "2i", 0.1367, 0.9463, 0.8503], ["O", "2i", 0.1352, 0.5819, 0.851], ["O", "2i", 0.2302, 0.3313, 0.0159], ["O", "2i", 0.3872, 0.4507, 0.8511], ["O", "2i", 0.4327, 0.3731, 0.2928], ["N", "2i", 0.0477, 0.8062, 0.3282], ["N", "2i", 0.1097, 0.8704, 0.2438], ["N", "2i", 0.3586, 0.7265, 0.2484], ["H", "2i", 0.0547, 0.683, 0.4939], ["H", "2i", 0.0303, 0.9432, 0.2092], ["H", "2i", 0.091, 0.4022, 0.3512], ["H", "2i", 0.1193, 0.8076, 0.8445], ["H", "2i", 0.192, 0.08, 0.6794], ["H", "2i", 0.2942, 0.0203, 0.8692], ["H", "2i", 0.2412, 0.575, 0.67], ["H", "2i", 0.2947, 0.3671, 0.956], ["H", "2i", 0.2918, 0.6745, 0.307], ["H", "2i", 0.3516, 0.3929, 0.0679], ["H", "2i", 0.3989, 0.8043, 0.747], ["H", "2i", 0.3973, 0.7961, 0.5816], ["H", "2i", 0.454, 0.1142, 0.5688], ["H", "2i", 0.4502, 0.6611, 0.2133], ["S", "2i", 0.3345, 0.8914, 0.0928]], "relaxed_in": "r²SCAN+rVV10", "starting_structure": "a measured one from the Crystallography Open Database"}, "ground_state": {"method": "r²SCAN+rVV10", "program": "our DFT code", "energy_above_hull_meV_per_atom": 175, "magnetic_order": "none"}, "notes_on_the_results": {"notes": ["What a shell has below the lowest energy that is counted, as in the 2s bands of N, O and F, is left out, so its count can be short. That limit may run through a band here, so the marks and centres of N 2p and H 1s may depend on it."]}, "run_times": {"this_property": ["Our DFT code, r²SCAN+rVV10 single point with density of states (68 atoms, 48 k-points, 288-point k-mesh for the density of states): 2.6 min on 16 vCPUs (AMD EPYC)."]}}